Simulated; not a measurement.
{"formula": "PtP2", "space_group": "Pa-3", "property": "point defect", "of": {"defect": "N on P's site"}, "method": {"name": "HSE06 supercell at one k-point, with the atoms held where r²SCAN left them after a search in PBEsol, and corrected for its size", "program": "VASP 6.6.1, with our DFT code for the band gap and the permittivities, and pydefect 0.10.1 for the correction", "known_error": "This sort of defect wasn't checked systematically, but donors' levels deeper than 0.1 eV were 0.3 eV from measured ones on average, and anion vacancies' 0.5 eV."}, "notes": ["VASP then ran HSE06 on one of the defect's structures and on the perfect cell, with the atoms held. Those are the states that were stable in r²SCAN or might become so, and the hybrid hasn't tested any other charge. The valence-band top is the perfect cell's highest level, moved by r²SCAN's step from its k-point to the true top, and the gap of 1.7 eV is HSE06's by our DFT code. These values leave out spin–orbit coupling, which hardly changes the ground state's gap.", "An electron that might trap itself beside it wasn't sought. Only the nearest neighbours are listed, so longer bonds may be left out.", "The remaining notes are on the crystal's structure and ground state.", "The gap in r²SCAN is typically 20 to 30% too narrow, by our tests."], "caution": "The crystal's structure or ground state is in some doubt; see the notes after the results.", "structure": {"cell": {"a": 5.725}, "sites": [["Pt", "4a", 0, 0, 0], ["P", "8c", 0.39, 0.39, 0.39]], "relaxed_in": "r²SCAN", "starting_structure": "a measured one from the Crystallography Open Database"}, "values": {"host_band_gap_eV": 1.68, "stable_charges": [0], "transition_levels": []}, "ground_state": {"method": "r²SCAN", "program": "our DFT code", "energy_above_hull_meV_per_atom": 0, "magnetic_order": "none"}, "notes_on_the_results": {"notes": ["Charges from +2 to −2 were calculated, in a supercell of 48 atoms whose images lie 9.9 Å apart. There, at one mean-value k-point, away from Γ, VASP relaxed 15 defect structures with PBEsol, and then, with r²SCAN, the best at each charge that the defect held. A relaxation stops, often at its first step in the second functional, once it is predicted to gain under 4 meV more in the first or 8 meV in the second, and that gain is counted. One that runs out of steps may have up to 50 meV left. The size correction (after Kumagai and Oba) uses a static permittivity of 19.9.", "The defect is neutral at every Fermi level, with no level found in the gap. No positive state was found to be stable in the gap. No negative state was found to be stable in the gap.", "Counting from the valence-band top, the study from r²SCAN's energies, in the same gap, has no level in the gap.", "At a charge of 0, it has 1 P at 1.76 Å and 3 Pt at 2.39 Å, where P had 1 P at 2.18 Å and 3 Pt at 2.40 Å.", "The remaining notes are on the crystal's structure and ground state.", "Learned potentials relaxed some other structures of this formula and put them higher, and DFT didn't calculate them, so one may still be lower."]}, "run_times": {"this_property": ["Our DFT code, r²SCAN single point (12 atoms, 54 k-points): 6 s on 4 vCPUs (AMD EPYC).", "Our DFT code, HSE06 single point with band energies (12 atoms, 5×5×5 k-mesh, bands at 4 k-points): 63 s on 16 vCPUs (AMD EPYC).", "Our DFT code, r²SCAN single point with band energies (12 atoms, 5×5×5 k-mesh, bands at 4 k-points): 5 s on 4 vCPUs (AMD EPYC).", "Our DFT code, r²SCAN DFPT Γ-point phonons, permittivity and Born charges with their ground state (12 atoms, 5×5×5 k-mesh, 8×8×8 k-mesh for the density and further k-points of its own for the field's response): 48 s on 16 vCPUs (AMD EPYC).", "pydefect, finite-size charge corrections, 12 runs: 2 s each on 4 vCPUs (Intel Xeon), summing to 24 s.", "Its runs, timed or not, include those on the perfect crystal, and the semilocal search for the defect's structures."]}}